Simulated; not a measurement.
{"formula": "Ti3Sn7O20", "space_group": "Cmmm", "property": "point defect", "of": {"defect": "Sb on Sn's site", "site": ["Sn", "4l", 0, 0.5, 0.0995]}, "method": {"name": "r²SCAN supercell at one k-point, searched from several starting structures in PBEsol, relaxed in VASP, given its energies by single points in our DFT code, corrected for its size, and set against HSE06's band edges", "program": "VASP 6.6.1 for the supercells' structures, with our DFT code for their energies, our DFT code for the band edges and the permittivity, and pydefect 0.10.1 for the correction", "known_error": "Twenty donors' levels were 0.15 eV from measured ones on average, but the seven deeper than 0.1 eV were 0.4 off and the worst 1.4; formation energies were 0.5 eV off for Schottky and Frenkel pairs, nearly all in halides, and a like calculation of neutral oxygen vacancies was 0.8 eV off. All those tests but the oxygen vacancies' had VASP's energies for the supercells, and not our DFT code's. The cells weren't relaxed again in our DFT code, which would usually change the energies only slightly. A capture's relaxation and emission peak are more sensitive to that."}, "notes": ["The remaining notes are on the crystal's structure and ground state.", "The gap in r²SCAN is typically 20 to 30% too narrow, by our tests."], "caution": "Some of these results are doubtful; see the notes after them.", "structure": {"cell": {"a": 6.657, "b": 6.662, "c": 15.678}, "sites": [["Ti", "2a", 0, 0, 0], ["Ti", "4l", 0, 0.5, 0.2995], ["Sn", "2c", 0.5, 0, 0.5], ["Sn", "4k", 0, 0, 0.1993], ["Sn", "4k", 0, 0, 0.3975], ["Sn", "4l", 0, 0.5, 0.0995], ["O", "4h", 0.1942, 0, 0.5], ["O", "4i", 0, 0.2972, 0], ["O", "8n", 0, 0.3088, 0.2032], ["O", "8n", 0, 0.3092, 0.3955], ["O", "8o", 0.1912, 0, 0.0959], ["O", "8o", 0.2029, 0, 0.2987]], "relaxed_in": "r²SCAN", "starting_structure": "a calculated one from the Materials Project"}, "values": {"host_band_gap_eV": 3.7, "stable_charges": [1, 0, -1], "transition_levels": [{"charges": "+1/0", "above_valence_band_eV": 3.12, "below_conduction_band_eV": 0.58, "kind": "electron localised at the defect"}, {"charges": "0/-1", "above_valence_band_eV": null, "below_conduction_band_eV": null}], "formation_energy_with_fermi_level_at_valence_band_top_eV": {"+1": -2.85, "0": 0.27, "-1": 3.96}, "formation_energy_with_fermi_level_in_mid_gap_eV": -1.0, "growth_for_these_energies": {"favours_the_defect": "most", "chemical_potentials_from_elements_at_0_K_eV": {"Sb": -0.57, "Sn": -1.68}, "in_equilibrium_with": ["the phases into which the crystal would decompose, in its place", "solid SnO₂ from the Materials Project", "solid SbO₂ from the Materials Project"]}, "unpaired_electrons": {"+1": 0, "0": 1, "-1": 0}, "capture_of_a_carrier": {"charge_before": 0, "captures": "hole", "zero_phonon_line_eV": 3.12, "relaxation_energy_eV": 0.65, "mean_phonon_energy_meV": 80, "huang_rhys_factor": 8.2, "classical_barrier_to_nonradiative_capture_eV": 2.33, "emission_peak_if_radiative_eV": 2.47, "emission_width_at_300_K_eV": 0.56}}, "ground_state": {"method": "r²SCAN", "program": "our DFT code", "energy_above_hull_meV_per_atom": 30, "magnetic_order": "none"}, "notes_on_the_results": {"notes": ["Charges from +1 to −1 were calculated, in a supercell of 120 atoms whose images lie 9.4 Å apart. There, at one mean-value k-point, away from Γ, VASP relaxed 13 defect structures with PBEsol, and then, with r²SCAN, the best at each charge that the defect held. A relaxation stops, often at its first step in the second functional, once it is predicted to gain under 4 meV more in the first or 8 meV in the second, and that gain is counted. One that runs out of steps may have up to 50 meV left. The size correction (after Kumagai and Oba) uses a static permittivity of 20 to 23 by axis. Of three sites it is on the one that is lowest at a charge of +1, by 0.01 and 0.16 eV in PBEsol. Its other charges were started only there, and on another site its levels may differ. Of the four sites that Sn has, only three were calculated.", "Aligned by the mean electrostatic potential, HSE06's valence-band top lies 0.82 eV below r²SCAN's, and its conduction-band bottom 0.52 eV above r²SCAN's, whose gap is 2.37 eV with the supercell's settings. These values leave out spin–orbit coupling, which hardly changes the ground state's gap. Unless it is said below, a deep level stays put while those edges move, so its depth changes by that edge's shift.", "The formation energies and levels are from single points in our DFT code with r²SCAN, at the same k-point, on the structures that VASP relaxed: the perfect cell's and the defect's at charges of +1, 0 and −1, and also as the trapped electron distorts it. The elements' energies are our DFT code's too, as the chemical potentials are. The structures, the spins, the orbitals that decide which states count and the relaxation that follows a capture are VASP's. So are r²SCAN's own gap and band edges above, and the energy by which the perfect crystal traps a carrier, which therefore compares only roughly with the energies here.", "At the level (+1/0) the electron is localised on a single Ti (one with 6 O neighbours). Its energy is taken from the orbital that it fills, in the distorted cell with that orbital empty, since r²SCAN would spread it out, and moves with the conduction-band bottom from r²SCAN to HSE06. The level (0/−1) isn't settled, since if the localised electron comes out too deep, it comes out too near the conduction band. The crossing (+1/−1) doesn't depend on that, and lies 3.41 eV above the valence-band top.", "At a charge of +1, it has 6 O at 2.00 Å, where Sn had 6 O at 2.06 Å. At a charge of −1, it has 6 O at 2.14 to 2.19 Å, where Sn had 6 O at 2.06 Å. At a charge of 0 the defect has the localised electron. 86% of its orbital is on one Ti. The Ti's 6 bonds to O, of 1.93 to 2.06 Å, lengthen by between 0.03 and 0.10 Å.", "These energies put the crystal 30 meV per atom above its competing phases of other formulas, which is within the functional's error, so it is taken as level with them, which narrows the chemical potentials' range or fixes them.", "At a charge of 0 the defect can capture a hole from the valence-band top, which frees 3.12 eV. The atoms then move, by 1.0 amu^½ Å in mass-weighted distance, and give 0.65 eV to phonons, so the emission peaks at 2.47 eV. Of that relaxation, 0.22 eV is the correction for the cell's size, mostly for the ions' polarisation beyond it. The motion and its forces are only those within the cell. By the forces that set off that motion, the phonons' mean energy is 80 meV, and so the Huang–Rhys factor is 8.2. That makes the band 0.54 eV wide at half its height in the cold, and 0.56 eV at 300 K. The two states' parabolas cross 2.3 eV up, which is the classical barrier to capture without light. Any error in HSE06's gap passes into these energies. Stiff modes rule the phonons' mean energy, so the Huang–Rhys factor is a lower bound. The hole is taken from its band's edge, though by this method it first traps itself in this crystal, by 0.29 eV, which would lower the zero-phonon line by as much. In our tests in GaN, this method's emission peaks were 0.15 to 0.9 eV too low.", "By this method an electron also traps itself in the perfect crystal, by 0.29 eV, so no more than the rest of its depth binds it to the defect.", "These numbers aren't settled, and are only for information. Counted from the valence-band top, the runs put the level (0/−1) at 3.69 eV.", "O₂ is taken as no richer than at 1000 K and 1 bar, and all else is at 0 K. With the Fermi level less than 2.85 eV above the valence-band top its energy is below zero, so it would form until it had pushed the Fermi level back.", "The charge 0 is stable by only 0.29 eV, which is within this method's error, so it may not be stable at all. Only the nearest neighbours are listed, so longer bonds may be left out. In such a compound of Ti, HSE06's gap may be too wide as well as too narrow, and the levels' depths err with it. The edges' error also passes into the formation energies of charged states, and of those with a shallow or localised carrier."]}, "run_times": {"this_property": ["Our DFT code, r²SCAN single point, 6 runs: from 15 s (30 atoms, 32 k-points) to 1.9 min (120 atoms, 1 k-point) on 4 vCPUs (Intel Xeon), summing to 5.9 min.", "Our DFT code, HSE06 single point with band energies (30 atoms, 36 k-points, bands at 2 k-points): 78 s on 16 vCPUs (AMD EPYC 9R45).", "Our DFT code, r²SCAN single point with band energies, 2 runs (30 atoms, 50 k-points): 11 s (bands at 4 k-points) and 1.9 min (bands at 14 k-points) on 4 vCPUs.", "Our DFT code, r²SCAN DFPT Γ-point phonons, permittivity and Born charges with their ground state (30 atoms, 50 k-points, further k-points of its own for the field's response): 5.3 min on 4 vCPUs (AMD EPYC 9R45).", "pydefect, finite-size charge corrections, 21 runs: 2 to 8 s each on 4 vCPUs, summing to 72 s.", "Its runs, timed or not, include those on the perfect crystal, and any on an element, but not those behind its hull of competing phases."]}}